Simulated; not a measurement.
{"material": "amorphous Nb₅₈Ti₂₇Ga₁₅ oxide", "nominal_atomic_percent": {"Ga": 4.67, "Nb": 18.04, "O": 68.9, "Ti": 8.4}, "how_its_cells_were_made": "The learned potential PET-MAD-S 1.6 cooled 6 melts of about 100 atoms (starting temperature 3400 to 3900 K) at 75 to 87 K/ps, with its pressure corrected to DFT's, to 45% of their starting temperature, and then to 300 K in a few ps. VASP, in r²SCAN+rVV10 without spin, then relaxed each glass's atoms and volume at 0 K. Springs kept the hot anions from pairing. So fast a quench leaves more disorder than a real glass has, and the composition may really crystallise or unmix.", "cells": 6, "density": {"method": "The volume that VASP's r²SCAN+rVV10 gave after the learned potential's quench.", "known_error": "It was 4% from the measured density (root mean square) in 45 oxide glasses and dense films.", "g_per_cm3": 4.36}, "thermal_conductivity": {"method": "Calculated by the harmonic theory of Allen and Feldman, in r²SCAN+rVV10 without spin, by our plane-wave PAW DFT code. That relaxed each cell's atoms again at its volume, to 0.003 eV/Å, and found its force constants by perturbation theory, at 500 eV and Γ. They were interpolated to 4×4×4 wavevectors, with the long-ranged forces of the Born charges. A mode's diffusivity sums its couplings to the others by the heat flux, and we gave that sum's delta function a Gaussian's standard deviation of 1.1 to 1.2 meV, which is four spacings of the lower half of the modes. The modes have Bose–Einstein statistics, and the structure is frozen at every temperature. Anharmonicity, the long free paths of sound waves, any electrons' heat and a film's interfaces are left out.", "known_error": "It usually reads low, and it failed its check on films. For about 55 bulk oxide glasses at room temperature, it gave a median 0.8 of the measured value, and 0.65 to 1.1 for eight in ten. About a quarter of those were measured as diffusivities, which we multiplied by our own heat capacities. For 19 oxide and nitride films the median was 0.8 too, but that range was 0.5 to 1.6, and it predicted the changes between one laboratory's films no better than assuming none. In–Zn and In–Ga–Zn oxides read 0.45 to 0.75, and no oxide of Hf or Zr could be checked. Other temperatures are nearly unchecked, and the cold values can be much lower still, as Si₃N₄'s was at 100 K.", "numerical_tests": "In tests on three to fourteen oxide cells each, other k-points, a higher cutoff or HSE06 moved the value at 300 K by under 2%. Twice the atoms moved Al₂O₃'s by 2%, and SiO₂'s by −1 ± 8%. VASP's force constants, with our own sum, agreed within 3% in two cells.", "cautions": ["Some of these results are doubtful; see the notes after them."], "at_300_k_w_per_m_k": 0.842, "its_standard_error_over_the_cells": 0.03, "by_cell_at_300_k_w_per_m_k": {"1": 0.808, "2": 0.8, "3": 0.911, "4": 0.753, "5": 0.925, "6": 0.855}, "thermal_diffusivity_at_300_k_mm2_per_s": 0.37, "by_temperature_w_per_m_k": {"100 K": 0.416, "150 K": 0.578, "200 K": 0.695, "250 K": 0.779, "300 K": 0.842, "400 K": 0.923, "500 K": 0.971, "600 K": 1.0}, "notes_on_the_results": {"cautions": ["In cells 5 and 6, some interpolated modes away from Γ are imaginary, and are left out."]}}, "minimum_thermal_conductivity": {"method": "Cahill and Pohl's formula, for comparison, with the speeds of sound from Voigt's averages of VASP's r²SCAN+rVV10 elastic constants. For those a learned potential proposed how the ions follow a strain.", "known_error": "For about 75 oxides and nitrides, the value at 300 K was a median 1.0 times the measured one, and 0.7 to 1.6 for eight in ten. Such cells' Young's moduli average about a fifth under the measured ones, so the speeds are probably a tenth low.", "longitudinal_and_transverse_speeds_km_per_s": [4.88, 2.68], "at_300_k_w_per_m_k": 0.91, "at_high_temperature_w_per_m_k": 1.0}, "thermodynamics": {"method": "Our harmonic sums over the same r²SCAN+rVV10 modes of our DFT code, at constant volume.", "known_error": "They weren't checked against measurements. They leave out anharmonicity, expansion, the glass transition and the configurational entropy.", "heat_capacity_j_per_g_k": {"100 K": 0.209, "150 K": 0.321, "200 K": 0.408, "250 K": 0.473, "300 K": 0.522, "400 K": 0.587, "500 K": 0.625, "600 K": 0.648}, "vibrational_entropy_at_300_k_j_per_k_and_mole_of_atoms": 18.8, "zero_point_energy_mev_per_atom": 72.7}, "vibrations": {"method": "Our sums over the same harmonic r²SCAN+rVV10 modes and Allen–Feldman diffusivities of our DFT code, with the cells pooled. A participation ratio is 1 where all atoms share a mode's energy equally.", "known_error": "They weren't checked against measurements. In four cells of various glasses, VASP's wavenumbers agreed within about 5 cm⁻¹ (root mean square). So small a cell describes the lowest band poorly, and overstates a localised mode's participation ratio.", "columns": ["per cent of the modes", "their mean diffusivity in mm²/s", "per cent of the conductivity at 300 K", "their mean participation ratio at Γ", "per cent of the infrared intensity at Γ, by the Born charges of every cell"], "by_wavenumber_per_cm": {"0 to 100": [7.9, 0.642, 18.5, 0.33, 1.0], "100 to 200": [16.9, 0.438, 26.1, 0.42, 5.0], "200 to 300": [18.2, 0.364, 21.6, 0.44, 12.5], "300 to 400": [14.3, 0.299, 12.6, 0.41, 14.5], "400 to 500": [12.7, 0.245, 7.9, 0.34, 18.2], "500 to 600": [9.8, 0.249, 5.2, 0.27, 19.0], "600 to 700": [7.7, 0.261, 3.5, 0.24, 16.7], "700 to 800": [4.1, 0.349, 2.0, 0.25, 6.1], "800 to 900": [5.1, 0.346, 1.9, 0.22, 4.9], "900 to 1000": [3.1, 0.198, 0.5, 0.11, 2.0], "1000 to 1100": [0.1, 0.03, 0.0, 0.03, 0.1]}}, "dielectric_response": {"method": "Perturbation theory in r²SCAN+rVV10 by our DFT code, on a shifted 2×2×2 mesh, with the ions' part from the harmonic modes at Γ. One soft mode can dominate that part in a cell, so these are medians over every cell.", "known_error": "These weren't themselves checked against measurements. In 356 oxide cells both constants were a median 2% above those of a method in VASP, whose static constant erred by about 25% against measured oxides. That one was 1.6 to 1.8 times too high for five of nine films with much La or Zr, and only 0.4 to 0.6 of the four highest measured constants, those of Nb₂O₅, SrTa₂O₆, LaLuO₃ and a bismuth borate.", "electronic_dielectric_constant": 4.61, "static_dielectric_constant": 25.6, "mean_born_charges_e": {"Ga": 3.47, "Nb": 6.12, "O": -2.47, "Ti": 5.16}}, "run_times": ["r²SCAN+rVV10 relaxation, perturbation theory with a field and Allen–Feldman sums in our DFT code, 6 runs (96 to 103 atoms): 499 to 736 s each on 16 vCPUs (AMD EPYC)."]}